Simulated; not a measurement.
{"formula": "Ba3Pt2Ga2", "space_group": "Immm", "property": "relaxed structure and formation energy", "method": {"name": "r²SCAN", "program": "our DFT code", "known_error": "On alloys and other crystals with few anions or none in our tests, it missed measured formation enthalpies by 0.05 eV per atom and volumes by 1.5% on average. Its competing phases and elements may have used any of our builds. Put on one zero, their energies agreed within 0.13 meV per atom in nine of ten, but about one magnetic run in fifty ended in another state."}, "notes": ["A learned potential took the relaxation's first steps, and DFT finished it. No distortion of lower symmetry was looked for, except any that an order of spins or orbitals brings, so the crystal may be unstable against one.", "The values with spin–orbit coupling rest on a further run, with no atom moved. All the others leave it out. In our tests on six compounds, our DFT code and VASP differed by 0.01 eV per atom on average in the coupling's effect on the formation energy.", "The hull is built from a list of measured and predicted phases of these elements, in the same method. Most of those were relaxed by a learned potential and then loosely by DFT, which in a few left the potential's cell as it was.", "In our tests the cohesive energies of 22 transition metals missed by 0.4 eV per atom on average, and a compound carries its elements' errors in proportion.", "The states at the Fermi level are averaged over about 0.1 eV.", "A label such as Ba1 counts that element's sites, in the structure's order.", "The formation energy is relative to bcc Ba, fcc Pt and α-Ga."], "values": {"formation_energy_eV_per_atom": -0.746, "energy_above_hull_meV_per_atom": 70, "cohesive_energy_eV_per_atom": 4.05, "band_gap_eV": 0.0, "states_at_fermi_level_per_eV_per_atom": 0.58, "unenhanced_sommerfeld_coefficient_mJ_per_K2_per_mol_of_atoms": 1.37, "density_g_per_cm3": 7.59, "volume_Å3_per_atom": 29.42, "magnetic_order": "none", "formation_energy_with_spin_orbit_eV_per_atom": -0.721, "band_gap_with_spin_orbit_eV": 0.0, "states_at_fermi_level_with_spin_orbit_per_eV_per_atom": 0.58, "dimensions_of_bonding": 3, "is_polar": false, "nearest_neighbours_Å": {"Pt–Ga": 2.54, "Ba–Pt": 3.23}, "neighbours": {"Ba1": "4 Pt at 3.48 Å, 8 Ga at 3.60 Å and 4 Ba at 4.15 Å", "Ba2": "5 Pt (1 at 3.23 and 4 at 3.52 Å), 2 Ga at 3.32 Å and 6 Ba (4 at 4.01 and 2 at 4.15 Å)", "Pt": "2 Ga at 2.54 Å (126° apart) and 7 Ba (1 at 3.23, 2 at 3.48 and 4 at 3.52 Å)", "Ga": "2 Pt at 2.54 Å, 1 Ga at 2.55 Å and 6 Ba (2 at 3.32 and 4 at 3.60 Å)"}, "lowest_mixture_of_other_formulas": [{"formula": "BaPtGa", "space_group": "P2_13", "share_of_atoms": 0.623, "formation_energy_eV_per_atom": -0.92, "structure_is_from": "OQMD"}, {"formula": "Ba2Pt", "space_group": "R-3m", "share_of_atoms": 0.234, "formation_energy_eV_per_atom": -0.723, "structure_is_from": "Alexandria"}, {"formula": "Ba5Ga6", "space_group": "P6_3/mcm", "share_of_atoms": 0.143, "formation_energy_eV_per_atom": -0.515, "structure_is_from": "the Materials Project"}], "energy_above_that_mixture_meV_per_atom": 70}, "structure": {"cell": {"a": 4.524, "b": 4.982, "c": 18.273}, "sites": [["Ba", "2a", 0, 0, 0], ["Ba", "4j", 0.5, 0, 0.1902], ["Pt", "4j", 0.5, 0, 0.367], ["Ga", "4i", 0, 0, 0.4301]], "relaxed_in": "r²SCAN", "before_relaxation": {"source": "a calculated one from the Alexandria database", "space_group": "Immm", "cell": {"a": 4.415, "b": 4.929, "c": 19.577}, "sites": [["Ba", "2a", 0, 0, 0], ["Ba", "4j", 0.5, 0, 0.1871], ["Pt", "4j", 0.5, 0, 0.3648], ["Ga", "4i", 0, 0, 0.4309]]}}, "notes_on_the_results": {"notes": ["Another structure of this formula, one built by analogy with a form of Ca₃Pt₂Ga₂, in space group Pbcm, lies 11 meV per atom above the crystal.", "No lower state came from starting with parallel or opposed spins."]}, "run_times": {"relaxation_and_ground_state": ["The learned potential PET-MAD, first guess at the structure, which DFT may not use (7 atoms): 9 s on 4 vCPUs (AMD EPYC).", "Our DFT code, r²SCAN single point, 9 runs (7 atoms): from 6 s (240 k-points, light settings) to 23 s (160 k-points, spin-polarised, light settings) on 4 vCPUs (AMD EPYC), summing to 2.1 min.", "Our DFT code, r²SCAN single point, 3 runs (14 atoms, spin-polarised, light settings): from 15 s (120 k-points) to 20 s (100 k-points) on 16 vCPUs (AMD EPYC), summing to 51 s.", "Our DFT code, r²SCAN relaxation (7 atoms, 240 k-points, 6 steps): 11 s on 16 vCPUs (AMD EPYC).", "Our DFT code, r²SCAN single point with band energies (7 atoms, 243 k-points, bands at 220 k-points): 11 s on 16 vCPUs (AMD EPYC).", "Our DFT code, r²SCAN single point with density of states (7 atoms, 144 k-points, 1,152-point k-mesh for the density of states): 11 s on 16 vCPUs (AMD EPYC).", "Our DFT code, r²SCAN+SOC single point with density of states (7 atoms, 144 k-points, 1,152-point k-mesh for the density of states): 28 s on 16 vCPUs (AMD EPYC).", "Together these used 39 vCPU-minutes."]}}